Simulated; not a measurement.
{"material": "amorphous Sc₀.₇Al₀.₃O₁.₂₉N₀.₁₄ on GaN", "family": "amorphous insulators on GaN and silicon carbide", "design": {"channel": "GaN", "host": "Sc", "guest": "Al", "share": 0.3, "nitrogen": 0.1}, "what": "one periodic stack of amorphous Sc₀.₇Al₀.₃O₁.₂₉N₀.₁₄ and GaN(0001), with two interfaces", "formula": "Al15Ga120Sc35H18N128O72", "method": "Quenched from the melt with the learned potential PET-MAD, and partly relaxed in r²SCAN with the channel's inner planes held. The barriers use this stack's line-up, HSE06 edges for the channel, and dielectric-dependent PBE0 edges for the vibrating glass. The channel is two mirrored halves, whose backs are capped with hydrogen and face each other across a gap.", "check_against_measurements": {"summary": "Barriers for holes were compared with 18 photoemission values from three groups, mostly of simple oxides on GaN. A change of insulator within one group's values was 0.63 eV off, against 1.03 eV for predicting no change, but among the metal oxides alone it was hardly better than predicting no change. Barriers for electrons failed the same check (1.6 eV off, no better than no change), and oxynitrides, the interface's own dipole and the other properties are unchecked.", "properties": {"barrier for holes": {"bar": "missed, with an error in a change of 0.63 eV, where 0.5 was allowed and predicting no change gives 1.03", "least_change_taken_as_resolved": "0.65 eV"}}, "failed": {"barrier for electrons": "an error in a change of 1.63 eV, against a bar of 0.50 and 1.60 for predicting no change"}}, "known_limit": "Against 12 measured cases on GaN and SiC, ten of this method's conduction edges were within about 0.8 eV, as often high as low. MgO's was about 3 eV too low, and that of an oxide of Al and Ti 1.5 eV too high. So a change in the barrier for electrons between insulators was no better than predicting none.", "caveats": ["By our own rule, a cell is partly crystallised if its cations' strongest Bragg peak is over half a perfect crystal's. Glassy ones have 0.15 to 0.4 of it, and some lie between.", "The hybrid's gaps of these glasses can miss those of real films by about 2 eV either way. Silica's is 9.9 eV against a measured 8.9 (Afanas'ev and Stesmans, 2000), and MgO's barriers on GaN are 2.3 eV for holes and 0.1 for electrons, against a measured 1.2 and 2.8 (Supardan and colleagues, 2019)."], "quench_ps": 13.8, "partly_crystallised": false, "strongest_bragg_peak_of_the_cations": 0.407, "barriers_ev": {"electrons": 1.714, "holes": 0.407}, "r2scan_gap_at_one_k_point_ev": 1.336, "largest_force_left_ev_angstrom": 0.051, "structure_from_learned_potential": {"lattice_angstrom": [[9.567, 5.524, 0.0], [-9.567, 5.524, 0.0], [0.0, 0.0, 46.231]], "sites_fractional": [["Ga", 0.9974, 0.5008, 0.6055], ["Ga", 0.1609, 0.8316, 0.6072], ["Ga", 0.9992, 0.0016, 0.609], ["Ga", 0.1668, 0.3347, 0.6062], ["Ga", 0.3328, 0.6691, 0.605], ["Ga", 0.3365, 0.1685, 0.6079], ["Ga", 0.5014, 0.5024, 0.607], ["Ga", 0.669, 0.8374, 0.6073], ["Ga", 0.5005, 0.0034, 0.6078], ["Ga", 0.6655, 0.3376, 0.6072], ["Ga", 0.8317, 0.6677, 0.6074], ["Ga", 0.8347, 0.1713, 0.608], ["N", 0.1645, 0.6669, 0.5924], ["N", 0.3311, 0.9987, 0.594], ["N", 0.1673, 0.1663, 0.5941], ["N", 0.3332, 0.5015, 0.5925], ["N", 0.5018, 0.8375, 0.5933], ["N", 0.5005, 0.3347, 0.5925], ["N", 0.6687, 0.6715, 0.5929], ["N", 0.8345, 0.0048, 0.5938], ["N", 0.6669, 0.1703, 0.594], ["N", 0.8317, 0.5019, 0.5928], ["N", 0.9971, 0.8354, 0.5936], ["N", 0.9999, 0.3349, 0.5928], ["Ga", 0.1663, 0.6668, 0.5504], ["Ga", 0.3331, 0.9999, 0.5513], ["Ga", 0.1667, 0.166, 0.5514], ["Ga", 0.3336, 0.4999, 0.5505], ["Ga", 0.5009, 0.8344, 0.5508], ["Ga", 0.5001, 0.3334, 0.5507], ["Ga", 0.6671, 0.6674, 0.5509], ["Ga", 0.8338, 0.0007, 0.5513], ["Ga", 0.6669, 0.1673, 0.5513], ["Ga", 0.8327, 0.5002, 0.5506], ["Ga", 0.9994, 0.8337, 0.5512], ["Ga", 0.9998, 0.3332, 0.5506], ["N", 0.0, 0.5, 0.5369], ["N", 0.1667, 0.8333, 0.5369], ["N", 0.0, 0.0, 0.5369], ["N", 0.1667, 0.3333, 0.5369], ["N", 0.3333, 0.6667, 0.5369], ["N", 0.3333, 0.1667, 0.5369], ["N", 0.5, 0.5, 0.5369], ["N", 0.6667, 0.8333, 0.5369], ["N", 0.5, 0.0, 0.5369], ["N", 0.6667, 0.3333, 0.5369], ["N", 0.8333, 0.6667, 0.5369], ["N", 0.8333, 0.1667, 0.5369], ["Ga", 0.0, 0.5, 0.4945], ["Ga", 0.1667, 0.8333, 0.4945], ["Ga", 0.0, 0.0, 0.4945], ["Ga", 0.1667, 0.3333, 0.4945], ["Ga", 0.3333, 0.6667, 0.4945], ["Ga", 0.3333, 0.1667, 0.4945], ["Ga", 0.5, 0.5, 0.4945], ["Ga", 0.6667, 0.8333, 0.4945], ["Ga", 0.5, 0.0, 0.4945], ["Ga", 0.6667, 0.3333, 0.4945], ["Ga", 0.8333, 0.6667, 0.4945], ["Ga", 0.8333, 0.1667, 0.4945], ["N", 0.1667, 0.6667, 0.4807], ["N", 0.3333, 1.0, 0.4807], ["N", 0.1667, 0.1667, 0.4807], ["N", 0.3333, 0.5, 0.4807], ["N", 0.5, 0.8333, 0.4807], ["N", 0.5, 0.3333, 0.4807], ["N", 0.6667, 0.6667, 0.4807], ["N", 0.8333, 1.0, 0.4807], ["N", 0.6667, 0.1667, 0.4807], ["N", 0.8333, 0.5, 0.4807], ["N", 0.0, 0.8333, 0.4807], ["N", 1.0, 0.3333, 0.4807], ["Ga", 0.1667, 0.6667, 0.4384], ["Ga", 0.3333, 1.0, 0.4384], ["Ga", 0.1667, 0.1667, 0.4384], ["Ga", 0.3333, 0.5, 0.4384], ["Ga", 0.5, 0.8333, 0.4384], ["Ga", 0.5, 0.3333, 0.4384], ["Ga", 0.6667, 0.6667, 0.4384], ["Ga", 0.8333, 1.0, 0.4384], ["Ga", 0.6667, 0.1667, 0.4384], ["Ga", 0.8333, 0.5, 0.4384], ["Ga", 0.0, 0.8333, 0.4384], ["Ga", 1.0, 0.3333, 0.4384], ["N", 0.0, 0.5, 0.4245], ["N", 0.1667, 0.8333, 0.4245], ["N", 0.0, 0.0, 0.4245], ["N", 0.1667, 0.3333, 0.4245], ["N", 0.3333, 0.6667, 0.4245], ["N", 0.3333, 0.1667, 0.4245], ["N", 0.5, 0.5, 0.4245], ["N", 0.6667, 0.8333, 0.4245], ["N", 0.5, 0.0, 0.4245], ["N", 0.6667, 0.3333, 0.4245], ["N", 0.8333, 0.6667, 0.4245], ["N", 0.8333, 0.1667, 0.4245], ["Ga", 0.0, 0.5, 0.3822], ["Ga", 0.1667, 0.8333, 0.3822], ["Ga", 0.0, 0.0, 0.3822], ["Ga", 0.1667, 0.3333, 0.3822], ["Ga", 0.3333, 0.6667, 0.3822], ["Ga", 0.3333, 0.1667, 0.3822], ["Ga", 0.5, 0.5, 0.3822], ["Ga", 0.6667, 0.8333, 0.3822], ["Ga", 0.5, 0.0, 0.3822], ["Ga", 0.6667, 0.3333, 0.3822], ["Ga", 0.8333, 0.6667, 0.3822], ["Ga", 0.8333, 0.1667, 0.3822], ["N", 0.1667, 0.6667, 0.3683], ["N", 0.3333, 1.0, 0.3683], ["N", 0.1667, 0.1667, 0.3683], ["N", 0.3333, 0.5, 0.3683], ["N", 0.5, 0.8333, 0.3683], ["N", 0.5, 0.3333, 0.3683], ["N", 0.6667, 0.6667, 0.3683], ["N", 0.8333, 1.0, 0.3683], ["N", 0.6667, 0.1667, 0.3683], ["N", 0.8333, 0.5, 0.3683], ["N", 0.0, 0.8333, 0.3683], ["N", 1.0, 0.3333, 0.3683], ["H", 0.3333, 1.0, 0.3463], ["H", 0.1667, 0.1667, 0.3463], ["H", 0.3333, 0.5, 0.3463], ["H", 0.5, 0.8333, 0.3463], ["H", 0.6667, 0.6667, 0.3463], ["H", 0.6667, 0.1667, 0.3463], ["H", 0.8333, 0.5, 0.3463], ["H", 0.0, 0.8333, 0.3463], ["H", 1.0, 0.3333, 0.3463], ["Ga", 0.0006, 0.4981, 0.0015], ["Ga", 0.17, 0.8349, 0.0006], ["Ga", 0.9997, 0.9978, 0.9987], ["Ga", 0.1725, 0.3386, 0.9989], ["Ga", 0.3385, 0.6661, 0.0012], ["Ga", 0.335, 0.1666, 0.0083], ["Ga", 0.5019, 0.5026, 0.0005], ["Ga", 0.6701, 0.8332, 0.9998], ["Ga", 0.5014, 0.9994, 0.9981], ["Ga", 0.6716, 0.3317, 0.9996], ["Ga", 0.8367, 0.667, 0.9991], ["Ga", 0.8358, 0.1663, 0.0002], ["N", 0.1697, 0.6674, 0.0137], ["N", 0.3354, 0.9998, 0.0147], ["N", 0.1666, 0.1675, 0.0129], ["N", 0.3361, 0.4993, 0.0149], ["N", 0.5038, 0.8341, 0.0139], ["N", 0.5027, 0.3347, 0.0141], ["N", 0.67, 0.6665, 0.0136], ["N", 0.8359, 0.9996, 0.0137], ["N", 0.6683, 0.1641, 0.0141], ["N", 0.8356, 0.5012, 0.0143], ["N", 0.0028, 0.8339, 0.0136], ["N", 0.0037, 0.3324, 0.0139], ["Ga", 0.1671, 0.6665, 0.0562], ["Ga", 0.334, 0.9979, 0.0573], ["Ga", 0.1643, 0.1667, 0.0566], ["Ga", 0.3335, 0.4998, 0.0566], ["Ga", 0.501, 0.8338, 0.056], ["Ga", 0.5026, 0.3357, 0.0571], ["Ga", 0.6677, 0.6673, 0.056], ["Ga", 0.8332, 0.9999, 0.0559], ["Ga", 0.6668, 0.166, 0.0559], ["Ga", 0.8337, 0.5006, 0.0562], ["Ga", 1.0, 0.8332, 0.0559], ["Ga", 0.0002, 0.333, 0.0561], ["N", 0.0, 0.5, 0.07], ["N", 0.1667, 0.8333, 0.07], ["N", 0.0, 0.0, 0.07], ["N", 0.1667, 0.3333, 0.07], ["N", 0.3333, 0.6667, 0.07], ["N", 0.3333, 0.1667, 0.07], ["N", 0.5, 0.5, 0.07], ["N", 0.6667, 0.8333, 0.07], ["N", 0.5, 0.0, 0.07], ["N", 0.6667, 0.3333, 0.07], ["N", 0.8333, 0.6667, 0.07], ["N", 0.8333, 0.1667, 0.07], ["Ga", 0.0, 0.5, 0.1124], ["Ga", 0.1667, 0.8333, 0.1124], ["Ga", 0.0, 0.0, 0.1124], ["Ga", 0.1667, 0.3333, 0.1124], ["Ga", 0.3333, 0.6667, 0.1124], ["Ga", 0.3333, 0.1667, 0.1124], ["Ga", 0.5, 0.5, 0.1124], ["Ga", 0.6667, 0.8333, 0.1124], ["Ga", 0.5, 0.0, 0.1124], ["Ga", 0.6667, 0.3333, 0.1124], ["Ga", 0.8333, 0.6667, 0.1124], ["Ga", 0.8333, 0.1667, 0.1124], ["N", 0.1667, 0.6667, 0.1262], ["N", 0.3333, 1.0, 0.1262], ["N", 0.1667, 0.1667, 0.1262], ["N", 0.3333, 0.5, 0.1262], ["N", 0.5, 0.8333, 0.1262], ["N", 0.5, 0.3333, 0.1262], ["N", 0.6667, 0.6667, 0.1262], ["N", 0.8333, 1.0, 0.1262], ["N", 0.6667, 0.1667, 0.1262], ["N", 0.8333, 0.5, 0.1262], ["N", 0.0, 0.8333, 0.1262], ["N", 1.0, 0.3333, 0.1262], ["Ga", 0.1667, 0.6667, 0.1685], ["Ga", 0.3333, 1.0, 0.1685], ["Ga", 0.1667, 0.1667, 0.1685], ["Ga", 0.3333, 0.5, 0.1685], ["Ga", 0.5, 0.8333, 0.1685], ["Ga", 0.5, 0.3333, 0.1685], ["Ga", 0.6667, 0.6667, 0.1685], ["Ga", 0.8333, 1.0, 0.1685], ["Ga", 0.6667, 0.1667, 0.1685], ["Ga", 0.8333, 0.5, 0.1685], ["Ga", 0.0, 0.8333, 0.1685], ["Ga", 1.0, 0.3333, 0.1685], ["N", 0.0, 0.5, 0.1824], ["N", 0.1667, 0.8333, 0.1824], ["N", 0.0, 0.0, 0.1824], ["N", 0.1667, 0.3333, 0.1824], ["N", 0.3333, 0.6667, 0.1824], ["N", 0.3333, 0.1667, 0.1824], ["N", 0.5, 0.5, 0.1824], ["N", 0.6667, 0.8333, 0.1824], ["N", 0.5, 0.0, 0.1824], ["N", 0.6667, 0.3333, 0.1824], ["N", 0.8333, 0.6667, 0.1824], ["N", 0.8333, 0.1667, 0.1824], ["Ga", 0.0, 0.5, 0.2247], ["Ga", 0.1667, 0.8333, 0.2247], ["Ga", 0.0, 0.0, 0.2247], ["Ga", 0.1667, 0.3333, 0.2247], ["Ga", 0.3333, 0.6667, 0.2247], ["Ga", 0.3333, 0.1667, 0.2247], ["Ga", 0.5, 0.5, 0.2247], ["Ga", 0.6667, 0.8333, 0.2247], ["Ga", 0.5, 0.0, 0.2247], ["Ga", 0.6667, 0.3333, 0.2247], ["Ga", 0.8333, 0.6667, 0.2247], ["Ga", 0.8333, 0.1667, 0.2247], ["N", 0.1667, 0.6667, 0.2386], ["N", 0.3333, 1.0, 0.2386], ["N", 0.1667, 0.1667, 0.2386], ["N", 0.3333, 0.5, 0.2386], ["N", 0.5, 0.8333, 0.2386], ["N", 0.5, 0.3333, 0.2386], ["N", 0.6667, 0.6667, 0.2386], ["N", 0.8333, 1.0, 0.2386], ["N", 0.6667, 0.1667, 0.2386], ["N", 0.8333, 0.5, 0.2386], ["N", 0.0, 0.8333, 0.2386], ["N", 1.0, 0.3333, 0.2386], ["H", 0.3333, 1.0, 0.2606], ["H", 0.1667, 0.1667, 0.2606], ["H", 0.3333, 0.5, 0.2606], ["H", 0.5, 0.8333, 0.2606], ["H", 0.6667, 0.6667, 0.2606], ["H", 0.6667, 0.1667, 0.2606], ["H", 0.8333, 0.5, 0.2606], ["H", 0.0, 0.8333, 0.2606], ["H", 1.0, 0.3333, 0.2606], ["Al", 0.3081, 0.6492, 0.8882], ["O", 0.9821, 0.9984, 0.649], ["Sc", 0.6584, 0.1592, 0.9361], ["O", 0.0158, 0.6691, 0.9146], ["Al", 0.1979, 0.8522, 0.8414], ["O", 0.8491, 0.8378, 0.9099], ["O", 0.3207, 0.5362, 0.8611], ["N", 0.5125, 0.5102, 0.6468], ["O", 0.3581, 0.3527, 0.9131], ["O", 0.5139, 0.1918, 0.7385], ["O", 0.9675, 0.7692, 0.6974], ["Sc", 0.4018, 0.7285, 0.7328], ["O", 0.5677, 0.1648, 0.7922], ["Sc", 0.9352, 0.6273, 0.7282], ["O", 0.21, 0.9912, 0.915], ["O", 0.832, 0.654, 0.6483], ["O", 0.8523, 0.5002, 0.6907], ["Sc", 0.5119, 0.8328, 0.9354], ["Sc", 0.3333, 0.1736, 0.889], ["O", 0.0169, 0.3179, 0.7522], ["O", 0.1818, 0.8401, 0.9601], ["Sc", 0.8483, 0.836, 0.6763], ["N", 0.196, 0.2237, 0.7007], ["O", 0.1845, 0.5172, 0.9142], ["Sc", 0.8334, 0.4959, 0.9363], ["O", 0.6828, 0.2368, 0.8535], ["Al", 0.3446, 0.97, 0.9324], ["O", 0.0265, 0.7983, 0.8574], ["O", 0.2059, 0.2283, 0.7592], ["O", 0.2817, 0.3155, 0.8229], ["O", 0.6707, 0.8451, 0.6482], ["O", 0.8957, 0.5026, 0.8639], ["O", 0.2223, 0.8202, 0.8069], ["N", 0.7311, 0.4893, 0.8053], ["O", 0.8686, 0.0046, 0.8547], ["O", 0.074, 0.0392, 0.8085], ["O", 0.1505, 0.6652, 0.6896], ["O", 0.837, 0.1879, 0.6485], ["O", 0.327, 0.5214, 0.6926], ["Al", 0.8323, 0.3477, 0.6675], ["O", 0.4835, 0.8294, 0.6934], ["N", 0.8285, 0.996, 0.7002], ["O", 0.3655, 0.188, 0.6474], ["Sc", 0.1728, 0.6628, 0.9413], ["Sc", 0.6755, 0.6747, 0.9313], ["O", 0.3313, 0.5306, 0.7491], ["O", 0.9793, 0.1716, 0.908], ["O", 0.6683, 0.5, 0.9162], ["O", 0.4916, 0.5003, 0.9602], ["Sc", 0.0171, 0.3318, 0.9353], ["O", 0.2417, 0.9963, 0.751], ["O", 0.6797, 0.3546, 0.6488], ["Al", 0.2168, 0.1353, 0.8313], ["O", 0.6357, 0.9856, 0.8096], ["O", 0.7042, 0.2028, 0.6916], ["O", 0.0097, 0.7878, 0.7693], ["O", 0.6778, 0.6142, 0.8645], ["Sc", 0.071, 0.0068, 0.7664], ["O", 0.3396, 0.6526, 0.9612], ["Sc", 0.8395, 0.2565, 0.7281], ["Sc", 0.0409, 0.4761, 0.7746], ["O", 0.7831, 0.7931, 0.8185], ["Sc", 0.8406, 0.8052, 0.8609], ["Al", 0.031, 0.6609, 0.8767], ["Al", 0.1981, 0.4104, 0.8368], ["Al", 0.5771, 0.0192, 0.7751], ["O", 0.0042, 0.3413, 0.6946], ["O", 0.1889, 0.3633, 0.9592], ["O", 0.484, 0.3313, 0.864], ["Sc", 0.1736, 0.3675, 0.7234], ["Sc", 0.4766, 0.5022, 0.8787], ["O", 0.5033, 0.0112, 0.6485], ["Sc", 0.3538, 0.2317, 0.7306], ["Sc", 0.647, 0.3638, 0.7694], ["O", 0.7143, 0.069, 0.7498], ["N", 0.4873, 0.9909, 0.9583], ["O", 0.7478, 0.5924, 0.7473], ["Sc", 0.8164, 0.6823, 0.7876], ["O", 0.9916, 0.9876, 0.9592], ["O", 0.3148, 0.0432, 0.8444], ["O", 0.6634, 0.6503, 0.6912], ["Sc", 0.6887, 0.4436, 0.8468], ["Al", 0.7546, 0.9374, 0.7369], ["O", 0.3343, 0.8092, 0.9145], ["O", 0.0037, 0.496, 0.9609], ["Sc", 0.8662, 0.3169, 0.8716], ["Al", 0.9939, 0.6627, 0.6686], ["Sc", 0.0124, 0.162, 0.6749], ["O", 0.983, 0.4939, 0.6464], ["O", 0.8647, 0.9479, 0.7665], ["Al", 0.6616, 0.509, 0.6674], ["O", 0.2072, 0.7174, 0.8656], ["N", 0.6726, 0.3341, 0.9599], ["Al", 0.1996, 0.8217, 0.7698], ["O", 0.4732, 0.1544, 0.9175], ["N", 0.4752, 0.6467, 0.9113], ["Sc", 0.5757, 0.5729, 0.7302], ["O", 0.1742, 0.466, 0.8033], ["O", 0.1597, 0.1387, 0.8671], ["N", 0.4098, 0.8881, 0.7574], ["O", 0.8489, 0.1691, 0.9598], ["Sc", 0.8255, 0.9787, 0.81], ["O", 0.1396, 0.802, 0.6465], ["O", 0.6758, 0.8284, 0.9592], ["O", 0.4793, 0.4016, 0.7592], ["Sc", 0.8413, 0.0047, 0.9329], ["Sc", 0.0246, 0.8574, 0.9334], ["Sc", 0.5102, 0.1825, 0.6746], ["Al", 0.3433, 0.4974, 0.9375], ["Sc", 0.316, 0.8423, 0.6704], ["O", 0.0334, 0.3022, 0.8545], ["Sc", 0.3384, 0.3385, 0.6678], ["O", 0.3645, 0.0092, 0.6969], ["O", 0.5099, 0.3637, 0.695], ["Sc", 0.6736, 0.0072, 0.6735], ["Sc", 0.5412, 0.089, 0.8301], ["Sc", 0.5182, 0.3468, 0.9376], ["Sc", 0.4989, 0.67, 0.6674], ["Al", 0.0091, 0.1466, 0.8719], ["O", 0.846, 0.3337, 0.914], ["O", 0.8435, 0.4107, 0.7526], ["O", 0.1266, 0.6509, 0.752], ["O", 0.1632, 0.3348, 0.6466], ["Al", 0.3958, 0.0132, 0.7341], ["O", 0.6716, 0.0003, 0.9159], ["O", 0.3305, 0.6748, 0.6454], ["O", 0.8438, 0.6728, 0.9588], ["Sc", 0.1626, 0.5118, 0.6682], ["O", 0.6012, 0.7645, 0.7412], ["Sc", 0.3117, 0.3987, 0.7813]]}, "structure_after_r2scan": {"lattice_angstrom": [[9.567, 5.524, 0.0], [-9.567, 5.524, 0.0], [0.0, 0.0, 46.231]], "sites_fractional": [["Ga", 0.9987, 0.4999, 0.6057], ["Ga", 0.1606, 0.8296, 0.607], ["Ga", 0.9992, 0.0002, 0.6084], ["Ga", 0.1674, 0.3337, 0.6061], ["Ga", 0.3331, 0.667, 0.6047], ["Ga", 0.338, 0.1683, 0.6083], ["Ga", 0.5008, 0.5015, 0.6062], ["Ga", 0.6689, 0.836, 0.6067], ["Ga", 0.5012, 0.0027, 0.6077], ["Ga", 0.6663, 0.3362, 0.6076], ["Ga", 0.8323, 0.6661, 0.6072], ["Ga", 0.8349, 0.1696, 0.6078], ["N", 0.165, 0.6658, 0.5922], ["N", 0.3311, 0.9979, 0.5942], ["N", 0.1684, 0.1655, 0.5942], ["N", 0.3325, 0.4999, 0.592], ["N", 0.5014, 0.8363, 0.5931], ["N", 0.5017, 0.3334, 0.5925], ["N", 0.6698, 0.6708, 0.5926], ["N", 0.8348, 0.0038, 0.5934], ["N", 0.6676, 0.1696, 0.5939], ["N", 0.8327, 0.5005, 0.5928], ["N", 0.9973, 0.834, 0.5934], ["N", 0.0004, 0.3338, 0.5929], ["Ga", 0.1663, 0.6666, 0.5504], ["Ga", 0.3331, 0.9999, 0.5515], ["Ga", 0.1671, 0.1661, 0.5515], ["Ga", 0.3333, 0.4997, 0.5504], ["Ga", 0.5007, 0.8343, 0.5509], ["Ga", 0.5003, 0.3331, 0.5509], ["Ga", 0.6674, 0.6674, 0.5508], ["Ga", 0.8338, 0.0007, 0.5512], ["Ga", 0.6669, 0.1674, 0.5514], ["Ga", 0.8327, 0.5, 0.5508], ["Ga", 0.9993, 0.8335, 0.5512], ["Ga", 1.0, 0.3331, 0.5508], ["N", 0.0, 0.5, 0.5369], ["N", 0.1667, 0.8333, 0.5369], ["N", 0.0, 0.0, 0.5369], ["N", 0.1667, 0.3333, 0.5369], ["N", 0.3333, 0.6667, 0.5369], ["N", 0.3333, 0.1667, 0.5369], ["N", 0.5, 0.5, 0.5369], ["N", 0.6667, 0.8333, 0.5369], ["N", 0.5, 0.0, 0.5369], ["N", 0.6667, 0.3333, 0.5369], ["N", 0.8333, 0.6667, 0.5369], ["N", 0.8333, 0.1667, 0.5369], ["Ga", 0.0, 0.5, 0.4945], ["Ga", 0.1667, 0.8333, 0.4945], ["Ga", 0.0, 0.0, 0.4945], ["Ga", 0.1667, 0.3333, 0.4945], ["Ga", 0.3333, 0.6667, 0.4945], ["Ga", 0.3333, 0.1667, 0.4945], ["Ga", 0.5, 0.5, 0.4945], ["Ga", 0.6667, 0.8333, 0.4945], ["Ga", 0.5, 0.0, 0.4945], ["Ga", 0.6667, 0.3333, 0.4945], ["Ga", 0.8333, 0.6667, 0.4945], ["Ga", 0.8333, 0.1667, 0.4945], ["N", 0.1667, 0.6667, 0.4807], ["N", 0.3333, 1.0, 0.4807], ["N", 0.1667, 0.1667, 0.4807], ["N", 0.3333, 0.5, 0.4807], ["N", 0.5, 0.8333, 0.4807], ["N", 0.5, 0.3333, 0.4807], ["N", 0.6667, 0.6667, 0.4807], ["N", 0.8333, 1.0, 0.4807], ["N", 0.6667, 0.1667, 0.4807], ["N", 0.8333, 0.5, 0.4807], ["N", 0.0, 0.8333, 0.4807], ["N", 1.0, 0.3333, 0.4807], ["Ga", 0.1667, 0.6667, 0.4384], ["Ga", 0.3333, 1.0, 0.4384], ["Ga", 0.1667, 0.1667, 0.4384], ["Ga", 0.3333, 0.5, 0.4384], ["Ga", 0.5, 0.8333, 0.4384], ["Ga", 0.5, 0.3333, 0.4384], ["Ga", 0.6667, 0.6667, 0.4384], ["Ga", 0.8333, 1.0, 0.4384], ["Ga", 0.6667, 0.1667, 0.4384], ["Ga", 0.8333, 0.5, 0.4384], ["Ga", 0.0, 0.8333, 0.4384], ["Ga", 1.0, 0.3333, 0.4384], ["N", 0.0, 0.5, 0.4245], ["N", 0.1667, 0.8333, 0.4245], ["N", 0.0, 0.0, 0.4245], ["N", 0.1667, 0.3333, 0.4245], ["N", 0.3333, 0.6667, 0.4245], ["N", 0.3333, 0.1667, 0.4245], ["N", 0.5, 0.5, 0.4245], ["N", 0.6667, 0.8333, 0.4245], ["N", 0.5, 0.0, 0.4245], ["N", 0.6667, 0.3333, 0.4245], ["N", 0.8333, 0.6667, 0.4245], ["N", 0.8333, 0.1667, 0.4245], ["Ga", 0.0, 0.5, 0.3822], ["Ga", 0.1667, 0.8333, 0.3822], ["Ga", 0.0, 0.0, 0.3822], ["Ga", 0.1667, 0.3333, 0.3822], ["Ga", 0.3333, 0.6667, 0.3822], ["Ga", 0.3333, 0.1667, 0.3822], ["Ga", 0.5, 0.5, 0.3822], ["Ga", 0.6667, 0.8333, 0.3822], ["Ga", 0.5, 0.0, 0.3822], ["Ga", 0.6667, 0.3333, 0.3822], ["Ga", 0.8333, 0.6667, 0.3822], ["Ga", 0.8333, 0.1667, 0.3822], ["N", 0.1667, 0.6667, 0.3683], ["N", 0.3333, 1.0, 0.3683], ["N", 0.1667, 0.1667, 0.3683], ["N", 0.3333, 0.5, 0.3683], ["N", 0.5, 0.8333, 0.3683], ["N", 0.5, 0.3333, 0.3683], ["N", 0.6667, 0.6667, 0.3683], ["N", 0.8333, 1.0, 0.3683], ["N", 0.6667, 0.1667, 0.3683], ["N", 0.8333, 0.5, 0.3683], ["N", 0.0, 0.8333, 0.3683], ["N", 1.0, 0.3333, 0.3683], ["H", 0.3333, 1.0, 0.3463], ["H", 0.1667, 0.1667, 0.3463], ["H", 0.3333, 0.5, 0.3463], ["H", 0.5, 0.8333, 0.3463], ["H", 0.6667, 0.6667, 0.3463], ["H", 0.6667, 0.1667, 0.3463], ["H", 0.8333, 0.5, 0.3463], ["H", 0.0, 0.8333, 0.3463], ["H", 1.0, 0.3333, 0.3463], ["Ga", 0.9975, 0.4971, 0.0009], ["Ga", 0.1671, 0.8343, 0.0001], ["Ga", 0.9969, 0.9969, 0.9985], ["Ga", 0.1694, 0.3381, 0.9985], ["Ga", 0.3352, 0.6652, 0.0008], ["Ga", 0.3325, 0.1659, 0.0082], ["Ga", 0.4988, 0.5017, 0.0002], ["Ga", 0.667, 0.8321, 0.9995], ["Ga", 0.498, 0.9984, 0.9977], ["Ga", 0.6686, 0.331, 0.999], ["Ga", 0.8338, 0.6662, 0.9986], ["Ga", 0.8327, 0.1655, 0.9998], ["N", 0.1669, 0.6666, 0.0135], ["N", 0.3324, 0.9988, 0.0147], ["N", 0.1641, 0.167, 0.0128], ["N", 0.3334, 0.4988, 0.0147], ["N", 0.5011, 0.833, 0.0137], ["N", 0.5004, 0.3345, 0.014], ["N", 0.6675, 0.6657, 0.0134], ["N", 0.8331, 0.9988, 0.0135], ["N", 0.6655, 0.1634, 0.0138], ["N", 0.8332, 0.5006, 0.014], ["N", 0.0002, 0.833, 0.0134], ["N", 0.001, 0.3319, 0.0137], ["Ga", 0.1667, 0.6664, 0.0559], ["Ga", 0.3337, 0.9977, 0.057], ["Ga", 0.1637, 0.1668, 0.0564], ["Ga", 0.3332, 0.4999, 0.0563], ["Ga", 0.5007, 0.8337, 0.0557], ["Ga", 0.5025, 0.3358, 0.0568], ["Ga", 0.6675, 0.6672, 0.0557], ["Ga", 0.8328, 0.9998, 0.0557], ["Ga", 0.6665, 0.1659, 0.0556], ["Ga", 0.8334, 0.5006, 0.0559], ["Ga", 0.9996, 0.8329, 0.0556], ["Ga", 0.9998, 0.333, 0.0559], ["N", 0.0, 0.5, 0.07], ["N", 0.1667, 0.8333, 0.07], ["N", 0.0, 0.0, 0.07], ["N", 0.1667, 0.3333, 0.07], ["N", 0.3333, 0.6667, 0.07], ["N", 0.3333, 0.1667, 0.07], ["N", 0.5, 0.5, 0.07], ["N", 0.6667, 0.8333, 0.07], ["N", 0.5, 0.0, 0.07], ["N", 0.6667, 0.3333, 0.07], ["N", 0.8333, 0.6667, 0.07], ["N", 0.8333, 0.1667, 0.07], ["Ga", 0.0, 0.5, 0.1124], ["Ga", 0.1667, 0.8333, 0.1124], ["Ga", 0.0, 0.0, 0.1124], ["Ga", 0.1667, 0.3333, 0.1124], ["Ga", 0.3333, 0.6667, 0.1124], ["Ga", 0.3333, 0.1667, 0.1124], ["Ga", 0.5, 0.5, 0.1124], ["Ga", 0.6667, 0.8333, 0.1124], ["Ga", 0.5, 0.0, 0.1124], ["Ga", 0.6667, 0.3333, 0.1124], ["Ga", 0.8333, 0.6667, 0.1124], ["Ga", 0.8333, 0.1667, 0.1124], ["N", 0.1667, 0.6667, 0.1262], ["N", 0.3333, 1.0, 0.1262], ["N", 0.1667, 0.1667, 0.1262], ["N", 0.3333, 0.5, 0.1262], ["N", 0.5, 0.8333, 0.1262], ["N", 0.5, 0.3333, 0.1262], ["N", 0.6667, 0.6667, 0.1262], ["N", 0.8333, 1.0, 0.1262], ["N", 0.6667, 0.1667, 0.1262], ["N", 0.8333, 0.5, 0.1262], ["N", 0.0, 0.8333, 0.1262], ["N", 1.0, 0.3333, 0.1262], ["Ga", 0.1667, 0.6667, 0.1685], ["Ga", 0.3333, 1.0, 0.1685], ["Ga", 0.1667, 0.1667, 0.1685], ["Ga", 0.3333, 0.5, 0.1685], ["Ga", 0.5, 0.8333, 0.1685], ["Ga", 0.5, 0.3333, 0.1685], ["Ga", 0.6667, 0.6667, 0.1685], ["Ga", 0.8333, 1.0, 0.1685], ["Ga", 0.6667, 0.1667, 0.1685], ["Ga", 0.8333, 0.5, 0.1685], ["Ga", 0.0, 0.8333, 0.1685], ["Ga", 1.0, 0.3333, 0.1685], ["N", 0.0, 0.5, 0.1824], ["N", 0.1667, 0.8333, 0.1824], ["N", 0.0, 0.0, 0.1824], ["N", 0.1667, 0.3333, 0.1824], ["N", 0.3333, 0.6667, 0.1824], ["N", 0.3333, 0.1667, 0.1824], ["N", 0.5, 0.5, 0.1824], ["N", 0.6667, 0.8333, 0.1824], ["N", 0.5, 0.0, 0.1824], ["N", 0.6667, 0.3333, 0.1824], ["N", 0.8333, 0.6667, 0.1824], ["N", 0.8333, 0.1667, 0.1824], ["Ga", 0.0, 0.5, 0.2247], ["Ga", 0.1667, 0.8333, 0.2247], ["Ga", 0.0, 0.0, 0.2247], ["Ga", 0.1667, 0.3333, 0.2247], ["Ga", 0.3333, 0.6667, 0.2247], ["Ga", 0.3333, 0.1667, 0.2247], ["Ga", 0.5, 0.5, 0.2247], ["Ga", 0.6667, 0.8333, 0.2247], ["Ga", 0.5, 0.0, 0.2247], ["Ga", 0.6667, 0.3333, 0.2247], ["Ga", 0.8333, 0.6667, 0.2247], ["Ga", 0.8333, 0.1667, 0.2247], ["N", 0.1667, 0.6667, 0.2386], ["N", 0.3333, 1.0, 0.2386], ["N", 0.1667, 0.1667, 0.2386], ["N", 0.3333, 0.5, 0.2386], ["N", 0.5, 0.8333, 0.2386], ["N", 0.5, 0.3333, 0.2386], ["N", 0.6667, 0.6667, 0.2386], ["N", 0.8333, 1.0, 0.2386], ["N", 0.6667, 0.1667, 0.2386], ["N", 0.8333, 0.5, 0.2386], ["N", 0.0, 0.8333, 0.2386], ["N", 1.0, 0.3333, 0.2386], ["H", 0.3333, 1.0, 0.2606], ["H", 0.1667, 0.1667, 0.2606], ["H", 0.3333, 0.5, 0.2606], ["H", 0.5, 0.8333, 0.2606], ["H", 0.6667, 0.6667, 0.2606], ["H", 0.6667, 0.1667, 0.2606], ["H", 0.8333, 0.5, 0.2606], ["H", 0.0, 0.8333, 0.2606], ["H", 1.0, 0.3333, 0.2606], ["Al", 0.2971, 0.6467, 0.8879], ["O", 0.9802, 0.9953, 0.6483], ["Sc", 0.6499, 0.1558, 0.9356], ["O", 0.0071, 0.6664, 0.9141], ["Al", 0.1872, 0.8495, 0.8408], ["O", 0.8406, 0.8355, 0.9098], ["O", 0.3099, 0.5331, 0.8612], ["N", 0.5105, 0.5103, 0.6458], ["O", 0.3486, 0.3499, 0.9132], ["O", 0.5019, 0.1887, 0.7339], ["O", 0.9683, 0.7635, 0.6973], ["Sc", 0.3786, 0.7138, 0.7302], ["O", 0.5505, 0.1581, 0.789], ["Sc", 0.924, 0.6173, 0.729], ["O", 0.2013, 0.9864, 0.9143], ["O", 0.8327, 0.6502, 0.648], ["O", 0.8608, 0.4966, 0.6909], ["Sc", 0.5035, 0.829, 0.9354], ["Sc", 0.3221, 0.1715, 0.8887], ["O", 0.9925, 0.2941, 0.7515], ["O", 0.1749, 0.8384, 0.9597], ["Sc", 0.8523, 0.832, 0.6763], ["N", 0.1917, 0.2173, 0.7002], ["O", 0.1749, 0.515, 0.9138], ["Sc", 0.8256, 0.4932, 0.9356], ["O", 0.6724, 0.2385, 0.8505], ["Al", 0.3362, 0.9673, 0.9318], ["O", 0.0159, 0.7961, 0.8567], ["O", 0.1876, 0.2229, 0.7598], ["O", 0.2663, 0.3096, 0.8227], ["O", 0.668, 0.8444, 0.6472], ["O", 0.883, 0.5024, 0.8633], ["O", 0.2168, 0.8238, 0.8062], ["N", 0.7018, 0.4876, 0.8042], ["O", 0.8543, 0.0025, 0.8546], ["O", 0.0539, 0.0365, 0.8086], ["O", 0.1614, 0.665, 0.6897], ["O", 0.8389, 0.1849, 0.6482], ["O", 0.3342, 0.5225, 0.6952], ["Al", 0.8377, 0.3447, 0.6682], ["O", 0.4812, 0.8282, 0.6924], ["N", 0.8215, 0.9861, 0.7], ["O", 0.3693, 0.1909, 0.6478], ["Sc", 0.165, 0.6608, 0.9409], ["Sc", 0.6674, 0.6716, 0.9307], ["O", 0.2621, 0.5167, 0.752], ["O", 0.9696, 0.1666, 0.9084], ["O", 0.6601, 0.4968, 0.9158], ["O", 0.4845, 0.4969, 0.96], ["Sc", 0.0082, 0.3293, 0.9346], ["O", 0.23, 0.9981, 0.75], ["O", 0.6824, 0.3542, 0.6489], ["Al", 0.1985, 0.1291, 0.8313], ["O", 0.6178, 0.9811, 0.8086], ["O", 0.7026, 0.1989, 0.691], ["O", 0.9975, 0.7904, 0.7703], ["O", 0.6666, 0.6129, 0.8646], ["Sc", 0.0513, 0.9998, 0.7667], ["O", 0.3314, 0.65, 0.9609], ["Sc", 0.8206, 0.246, 0.7293], ["Sc", 0.059, 0.4764, 0.7708], ["O", 0.768, 0.7891, 0.8189], ["Sc", 0.8292, 0.804, 0.8608], ["Al", 0.0202, 0.6593, 0.8762], ["Al", 0.185, 0.4047, 0.8377], ["Al", 0.5569, 0.0061, 0.7738], ["O", 0.999, 0.3358, 0.6937], ["O", 0.1811, 0.3616, 0.9589], ["O", 0.4726, 0.3286, 0.8642], ["Sc", 0.1521, 0.3494, 0.7237], ["Sc", 0.4668, 0.5002, 0.8786], ["O", 0.5038, 0.01, 0.6481], ["Sc", 0.3288, 0.2166, 0.7321], ["Sc", 0.6376, 0.3653, 0.7682], ["O", 0.692, 0.0517, 0.7483], ["N", 0.478, 0.9874, 0.958], ["O", 0.7352, 0.5831, 0.7466], ["Sc", 0.7988, 0.6839, 0.7864], ["O", 0.9852, 0.9848, 0.9591], ["O", 0.3008, 0.0417, 0.8434], ["O", 0.6673, 0.6522, 0.6893], ["Sc", 0.6754, 0.4424, 0.8461], ["Al", 0.7334, 0.9202, 0.736], ["O", 0.3268, 0.8069, 0.9139], ["O", 0.9961, 0.4942, 0.9604], ["Sc", 0.8518, 0.316, 0.8702], ["Al", 0.9965, 0.6576, 0.6693], ["Sc", 0.0066, 0.1563, 0.674], ["O", 0.9881, 0.4921, 0.6464], ["O", 0.8401, 0.9285, 0.7665], ["Al", 0.6596, 0.5071, 0.6657], ["O", 0.1961, 0.7143, 0.865], ["N", 0.6651, 0.3312, 0.9593], ["Al", 0.1875, 0.8214, 0.7691], ["O", 0.4641, 0.1511, 0.9172], ["N", 0.4672, 0.6438, 0.9113], ["Sc", 0.5686, 0.559, 0.7261], ["O", 0.1588, 0.459, 0.8047], ["O", 0.1458, 0.1352, 0.8672], ["N", 0.3905, 0.8785, 0.7552], ["O", 0.8411, 0.1672, 0.9596], ["Sc", 0.8081, 0.9732, 0.81], ["O", 0.1374, 0.7948, 0.6461], ["O", 0.6679, 0.8252, 0.9591], ["O", 0.4563, 0.401, 0.7563], ["Sc", 0.8337, 0.0014, 0.9332], ["Sc", 0.0164, 0.854, 0.933], ["Sc", 0.5117, 0.1856, 0.6775], ["Al", 0.3352, 0.4941, 0.9374], ["Sc", 0.3178, 0.8415, 0.6692], ["O", 0.0203, 0.2995, 0.8554], ["Sc", 0.3403, 0.3381, 0.668], ["O", 0.3552, 0.002, 0.6952], ["O", 0.519, 0.375, 0.6936], ["Sc", 0.6684, 0.0017, 0.6733], ["Sc", 0.5262, 0.0893, 0.8277], ["Sc", 0.5097, 0.3441, 0.9371], ["Sc", 0.502, 0.6713, 0.6672], ["Al", 0.9949, 0.1425, 0.8721], ["O", 0.8353, 0.3299, 0.9132], ["O", 0.8339, 0.4064, 0.7526], ["O", 0.108, 0.6545, 0.7506], ["O", 0.166, 0.334, 0.6466], ["Al", 0.3821, 0.0075, 0.7324], ["O", 0.6631, 0.9959, 0.9159], ["O", 0.3307, 0.6677, 0.645], ["O", 0.8376, 0.6703, 0.9584], ["Sc", 0.1659, 0.5091, 0.6689], ["O", 0.577, 0.7437, 0.739], ["Sc", 0.2966, 0.3962, 0.7815]]}, "definitions": "The barrier for holes is the channel's valence edge less the insulator's, and that for electrons is the insulator's conduction edge less the channel's. By our own rule, the glass's valence edge passes over one filled level for every 20 anions, which in oxides usually puts it 0.2 to 0.7 eV under the highest, and with nitrogen can put it further. Its conduction edge passes over up to as many empty levels that are spread over fewer than ten atoms.", "run_times": ["r²SCAN and HSE06 on the channel's crystal (4 atoms): 11 s on 16 vCPUs (Intel Xeon).", "melt, quench and vibrations of the glass with PET-MAD, 6 runs (114 atoms): 1,691 to 1,789 s each on 4 vCPUs (AMD EPYC).", "r²SCAN relaxation of the glass in the DFT code, 6 runs (114 atoms): 129 to 417 s each on 16 vCPUs (AMD EPYC, Intel Xeon).", "levels of the glass in the DFT code, once with HSE06 and twice with dielectric-dependent PBE0, 6 runs (114 atoms): 328 to 854 s each on 16 vCPUs (Intel Xeon).", "melt and quench of the insulator on the channel with PET-MAD, 10 runs (298 atoms): 1,222 to 1,636 s each on 16 vCPUs (AMD EPYC).", "r²SCAN relaxation of the stack in the DFT code, 10 runs (388 atoms): 391 to 785 s each on 16 vCPUs (AMD EPYC, Intel Xeon)."]}